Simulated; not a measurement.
{"material": "amorphous B₀.₆Sc₀.₄O₁.₅ on 4H-SiC", "family": "amorphous insulators on GaN and silicon carbide", "design": {"channel": "4H-SiC", "host": "B", "guest": "Sc", "share": 0.4, "nitrogen": 0}, "what": "one periodic stack of amorphous B₀.₆Sc₀.₄O₁.₅ and 4H-SiC(0001), with two interfaces", "formula": "Sc18B26C120H24O78Si120", "method": "Quenched from the melt with the learned potential PET-MAD, and partly relaxed in r²SCAN with the channel's inner planes held. The barriers use this stack's line-up, HSE06 edges for the channel, and dielectric-dependent PBE0 edges for the vibrating glass. The channel is two mirrored halves, whose backs are capped with hydrogen and face each other across a gap.", "check_against_measurements": {"summary": "Barriers for holes were compared with 18 photoemission values from three groups, mostly of simple oxides on GaN. A change of insulator within one group's values was 0.63 eV off, against 1.03 eV for predicting no change, but among the metal oxides alone it was hardly better than predicting no change. Barriers for electrons failed the same check (1.6 eV off, no better than no change), and oxynitrides, the interface's own dipole and the other properties are unchecked.", "properties": {"barrier for holes": {"bar": "missed, with an error in a change of 0.63 eV, where 0.5 was allowed and predicting no change gives 1.03", "least_change_taken_as_resolved": "0.65 eV"}}, "failed": {"barrier for electrons": "an error in a change of 1.63 eV, against a bar of 0.50 and 1.60 for predicting no change"}}, "known_limit": "Against 12 measured cases on GaN and SiC, ten of this method's conduction edges were within about 0.8 eV, as often high as low. MgO's was about 3 eV too low, and that of an oxide of Al and Ti 1.5 eV too high. So a change in the barrier for electrons between insulators was no better than predicting none.", "caveats": ["By our own rule, a cell is partly crystallised if its cations' strongest Bragg peak is over half a perfect crystal's. Glassy ones have 0.15 to 0.4 of it, and some lie between.", "The hybrid's gaps of these glasses can miss those of real films by about 2 eV either way. Silica's is 9.9 eV against a measured 8.9 (Afanas'ev and Stesmans, 2000), and MgO's barriers on GaN are 2.3 eV for holes and 0.1 for electrons, against a measured 1.2 and 2.8 (Supardan and colleagues, 2019)."], "quench_ps": 14.1, "partly_crystallised": false, "strongest_bragg_peak_of_the_cations": 0.182, "barriers_ev": {"electrons": 1.44, "holes": 3.181}, "r2scan_gap_at_one_k_point_ev": 2.774, "largest_force_left_ev_angstrom": 0.12, "structure_from_learned_potential": {"lattice_angstrom": [[9.228, 5.328, 0.0], [-9.228, 5.328, 0.0], [0.0, 0.0, 44.524]], "sites_fractional": [["Si", 0.0056, 0.505, 0.6164], ["Si", 0.1627, 0.8398, 0.6162], ["Si", 0.9999, 0.9997, 0.6145], ["Si", 0.1687, 0.3342, 0.6144], ["Si", 0.3384, 0.6715, 0.6139], ["Si", 0.3343, 0.1675, 0.6163], ["Si", 0.5037, 0.4978, 0.6168], ["Si", 0.6601, 0.8327, 0.616], ["Si", 0.4971, 0.0022, 0.6153], ["Si", 0.6708, 0.333, 0.6143], ["Si", 0.8413, 0.6777, 0.6173], ["Si", 0.8296, 0.1696, 0.6159], ["C", 0.1692, 0.6715, 0.6024], ["C", 0.3312, 0.001, 0.6012], ["C", 0.1674, 0.168, 0.6013], ["C", 0.3371, 0.5015, 0.6016], ["C", 0.5004, 0.8375, 0.6001], ["C", 0.5029, 0.3338, 0.6016], ["C", 0.6681, 0.6681, 0.603], ["C", 0.8307, 0.0016, 0.603], ["C", 0.6658, 0.1664, 0.6001], ["C", 0.8375, 0.5054, 0.603], ["C", 0.9998, 0.8358, 0.5993], ["C", 0.0002, 0.3352, 0.6021], ["Si", 0.1668, 0.6679, 0.5594], ["Si", 0.3325, 0.0, 0.5592], ["Si", 0.167, 0.1664, 0.559], ["Si", 0.3345, 0.5001, 0.5591], ["Si", 0.5002, 0.8343, 0.5585], ["Si", 0.5004, 0.3333, 0.5592], ["Si", 0.6671, 0.6668, 0.5598], ["Si", 0.8323, 0.0, 0.5596], ["Si", 0.6662, 0.1662, 0.5585], ["Si", 0.8344, 0.5016, 0.5597], ["Si", 0.9999, 0.8335, 0.5584], ["Si", 0.9996, 0.3336, 0.5593], ["C", 0.1667, 0.5, 0.5449], ["C", 0.3333, 0.8333, 0.5449], ["C", 0.1667, 1.0, 0.5449], ["C", 0.3333, 0.3333, 0.5449], ["C", 0.5, 0.6667, 0.5449], ["C", 0.5, 0.1667, 0.5449], ["C", 0.6667, 0.5, 0.5449], ["C", 0.8333, 0.8333, 0.5449], ["C", 0.6667, 1.0, 0.5449], ["C", 0.8333, 0.3333, 0.5449], ["C", 0.0, 0.6667, 0.5449], ["C", 0.0, 0.1667, 0.5449], ["Si", 0.1667, 0.5, 0.5024], ["Si", 0.3333, 0.8333, 0.5024], ["Si", 0.1667, 1.0, 0.5024], ["Si", 0.3333, 0.3333, 0.5024], ["Si", 0.5, 0.6667, 0.5024], ["Si", 0.5, 0.1667, 0.5024], ["Si", 0.6667, 0.5, 0.5024], ["Si", 0.8333, 0.8333, 0.5024], ["Si", 0.6667, 1.0, 0.5024], ["Si", 0.8333, 0.3333, 0.5024], ["Si", 0.0, 0.6667, 0.5024], ["Si", 0.0, 0.1667, 0.5024], ["C", 0.1667, 0.6667, 0.4882], ["C", 0.3333, 0.0, 0.4882], ["C", 0.1667, 0.1667, 0.4882], ["C", 0.3333, 0.5, 0.4882], ["C", 0.5, 0.8333, 0.4882], ["C", 0.5, 0.3333, 0.4882], ["C", 0.6667, 0.6667, 0.4882], ["C", 0.8333, 0.0, 0.4882], ["C", 0.6667, 0.1667, 0.4882], ["C", 0.8333, 0.5, 0.4882], ["C", 0.0, 0.8333, 0.4882], ["C", 0.0, 0.3333, 0.4882], ["Si", 0.1667, 0.6667, 0.4458], ["Si", 0.3333, 0.0, 0.4458], ["Si", 0.1667, 0.1667, 0.4458], ["Si", 0.3333, 0.5, 0.4458], ["Si", 0.5, 0.8333, 0.4458], ["Si", 0.5, 0.3333, 0.4458], ["Si", 0.6667, 0.6667, 0.4458], ["Si", 0.8333, 0.0, 0.4458], ["Si", 0.6667, 0.1667, 0.4458], ["Si", 0.8333, 0.5, 0.4458], ["Si", 0.0, 0.8333, 0.4458], ["Si", 0.0, 0.3333, 0.4458], ["C", 1.0, 0.5, 0.4318], ["C", 0.1667, 0.8333, 0.4318], ["C", 0.0, 0.0, 0.4318], ["C", 0.1667, 0.3333, 0.4318], ["C", 0.3333, 0.6667, 0.4318], ["C", 0.3333, 0.1667, 0.4318], ["C", 0.5, 0.5, 0.4318], ["C", 0.6667, 0.8333, 0.4318], ["C", 0.5, 1.0, 0.4318], ["C", 0.6667, 0.3333, 0.4318], ["C", 0.8333, 0.6667, 0.4318], ["C", 0.8333, 0.1667, 0.4318], ["Si", 1.0, 0.5, 0.3893], ["Si", 0.1667, 0.8333, 0.3893], ["Si", 0.0, 0.0, 0.3893], ["Si", 0.1667, 0.3333, 0.3893], ["Si", 0.3333, 0.6667, 0.3893], ["Si", 0.3333, 0.1667, 0.3893], ["Si", 0.5, 0.5, 0.3893], ["Si", 0.6667, 0.8333, 0.3893], ["Si", 0.5, 1.0, 0.3893], ["Si", 0.6667, 0.3333, 0.3893], ["Si", 0.8333, 0.6667, 0.3893], ["Si", 0.8333, 0.1667, 0.3893], ["C", 0.1667, 0.6667, 0.3751], ["C", 0.3333, 0.0, 0.3751], ["C", 0.1667, 0.1667, 0.3751], ["C", 0.3333, 0.5, 0.3751], ["C", 0.5, 0.8333, 0.3751], ["C", 0.5, 0.3333, 0.3751], ["C", 0.6667, 0.6667, 0.3751], ["C", 0.8333, 0.0, 0.3751], ["C", 0.6667, 0.1667, 0.3751], ["C", 0.8333, 0.5, 0.3751], ["C", 0.0, 0.8333, 0.3751], ["C", 0.0, 0.3333, 0.3751], ["H", 0.1667, 0.6667, 0.3511], ["H", 0.3333, 0.0, 0.3511], ["H", 0.1667, 0.1667, 0.3511], ["H", 0.3333, 0.5, 0.3511], ["H", 0.5, 0.8333, 0.3511], ["H", 0.5, 0.3333, 0.3511], ["H", 0.6667, 0.6667, 0.3511], ["H", 0.8333, 0.0, 0.3511], ["H", 0.6667, 0.1667, 0.3511], ["H", 0.8333, 0.5, 0.3511], ["H", 0.0, 0.8333, 0.3511], ["H", 0.0, 0.3333, 0.3511], ["Si", 0.9976, 0.4996, 0.9968], ["Si", 0.1667, 0.8309, 0.001], ["Si", 0.9971, 0.9984, 0.0017], ["Si", 0.1675, 0.3322, 0.997], ["Si", 0.3313, 0.6655, 0.9996], ["Si", 0.3279, 0.1621, 0.9992], ["Si", 0.5005, 0.4969, 1.0], ["Si", 0.6629, 0.8323, 0.9989], ["Si", 0.5041, 0.0026, 0.0007], ["Si", 0.6614, 0.3375, 0.0], ["Si", 0.8359, 0.6731, 0.0009], ["Si", 0.829, 0.1686, 0.9999], ["C", 0.1632, 0.6625, 0.0137], ["C", 0.3344, 0.9988, 0.0137], ["C", 0.1638, 0.1658, 0.0137], ["C", 0.3335, 0.4985, 0.013], ["C", 0.4987, 0.8336, 0.0142], ["C", 0.4944, 0.3298, 0.0146], ["C", 0.6661, 0.6671, 0.0137], ["C", 0.8298, 0.0007, 0.0134], ["C", 0.6663, 0.1721, 0.0145], ["C", 0.8325, 0.5024, 0.0128], ["C", 0.0014, 0.8346, 0.0155], ["C", 0.9996, 0.3339, 0.0118], ["Si", 0.1657, 0.6653, 0.0562], ["Si", 0.3337, 0.9999, 0.0564], ["Si", 0.1664, 0.1671, 0.0562], ["Si", 0.3332, 0.4994, 0.0558], ["Si", 0.4997, 0.8332, 0.0564], ["Si", 0.4987, 0.3324, 0.0566], ["Si", 0.6663, 0.6668, 0.0563], ["Si", 0.8324, 0.0003, 0.0563], ["Si", 0.6666, 0.1679, 0.0567], ["Si", 0.8336, 0.5005, 0.056], ["Si", 0.0003, 0.8334, 0.0572], ["Si", 0.0004, 0.3338, 0.0554], ["C", 0.1667, 0.5, 0.0706], ["C", 0.3333, 0.8333, 0.0706], ["C", 0.1667, 1.0, 0.0706], ["C", 0.3333, 0.3333, 0.0706], ["C", 0.5, 0.6667, 0.0706], ["C", 0.5, 0.1667, 0.0706], ["C", 0.6667, 0.5, 0.0706], ["C", 0.8333, 0.8333, 0.0706], ["C", 0.6667, 1.0, 0.0706], ["C", 0.8333, 0.3333, 0.0706], ["C", 0.0, 0.6667, 0.0706], ["C", 0.0, 0.1667, 0.0706], ["Si", 0.1667, 0.5, 0.1131], ["Si", 0.3333, 0.8333, 0.1131], ["Si", 0.1667, 1.0, 0.1131], ["Si", 0.3333, 0.3333, 0.1131], ["Si", 0.5, 0.6667, 0.1131], ["Si", 0.5, 0.1667, 0.1131], ["Si", 0.6667, 0.5, 0.1131], ["Si", 0.8333, 0.8333, 0.1131], ["Si", 0.6667, 1.0, 0.1131], ["Si", 0.8333, 0.3333, 0.1131], ["Si", 0.0, 0.6667, 0.1131], ["Si", 0.0, 0.1667, 0.1131], ["C", 0.1667, 0.6667, 0.1273], ["C", 0.3333, 0.0, 0.1273], ["C", 0.1667, 0.1667, 0.1273], ["C", 0.3333, 0.5, 0.1273], ["C", 0.5, 0.8333, 0.1273], ["C", 0.5, 0.3333, 0.1273], ["C", 0.6667, 0.6667, 0.1273], ["C", 0.8333, 0.0, 0.1273], ["C", 0.6667, 0.1667, 0.1273], ["C", 0.8333, 0.5, 0.1273], ["C", 0.0, 0.8333, 0.1273], ["C", 0.0, 0.3333, 0.1273], ["Si", 0.1667, 0.6667, 0.1697], ["Si", 0.3333, 0.0, 0.1697], ["Si", 0.1667, 0.1667, 0.1697], ["Si", 0.3333, 0.5, 0.1697], ["Si", 0.5, 0.8333, 0.1697], ["Si", 0.5, 0.3333, 0.1697], ["Si", 0.6667, 0.6667, 0.1697], ["Si", 0.8333, 0.0, 0.1697], ["Si", 0.6667, 0.1667, 0.1697], ["Si", 0.8333, 0.5, 0.1697], ["Si", 0.0, 0.8333, 0.1697], ["Si", 0.0, 0.3333, 0.1697], ["C", 1.0, 0.5, 0.1837], ["C", 0.1667, 0.8333, 0.1837], ["C", 0.0, 0.0, 0.1837], ["C", 0.1667, 0.3333, 0.1837], ["C", 0.3333, 0.6667, 0.1837], ["C", 0.3333, 0.1667, 0.1837], ["C", 0.5, 0.5, 0.1837], ["C", 0.6667, 0.8333, 0.1837], ["C", 0.5, 1.0, 0.1837], ["C", 0.6667, 0.3333, 0.1837], ["C", 0.8333, 0.6667, 0.1837], ["C", 0.8333, 0.1667, 0.1837], ["Si", 1.0, 0.5, 0.2262], ["Si", 0.1667, 0.8333, 0.2262], ["Si", 0.0, 0.0, 0.2262], ["Si", 0.1667, 0.3333, 0.2262], ["Si", 0.3333, 0.6667, 0.2262], ["Si", 0.3333, 0.1667, 0.2262], ["Si", 0.5, 0.5, 0.2262], ["Si", 0.6667, 0.8333, 0.2262], ["Si", 0.5, 1.0, 0.2262], ["Si", 0.6667, 0.3333, 0.2262], ["Si", 0.8333, 0.6667, 0.2262], ["Si", 0.8333, 0.1667, 0.2262], ["C", 0.1667, 0.6667, 0.2404], ["C", 0.3333, 0.0, 0.2404], ["C", 0.1667, 0.1667, 0.2404], ["C", 0.3333, 0.5, 0.2404], ["C", 0.5, 0.8333, 0.2404], ["C", 0.5, 0.3333, 0.2404], ["C", 0.6667, 0.6667, 0.2404], ["C", 0.8333, 0.0, 0.2404], ["C", 0.6667, 0.1667, 0.2404], ["C", 0.8333, 0.5, 0.2404], ["C", 0.0, 0.8333, 0.2404], ["C", 0.0, 0.3333, 0.2404], ["H", 0.1667, 0.6667, 0.2644], ["H", 0.3333, 0.0, 0.2644], ["H", 0.1667, 0.1667, 0.2644], ["H", 0.3333, 0.5, 0.2644], ["H", 0.5, 0.8333, 0.2644], ["H", 0.5, 0.3333, 0.2644], ["H", 0.6667, 0.6667, 0.2644], ["H", 0.8333, 0.0, 0.2644], ["H", 0.6667, 0.1667, 0.2644], ["H", 0.8333, 0.5, 0.2644], ["H", 0.0, 0.8333, 0.2644], ["H", 0.0, 0.3333, 0.2644], ["O", 0.384, 0.0895, 0.9064], ["O", 0.9856, 0.9738, 0.9646], ["O", 0.9188, 0.8253, 0.7585], ["O", 0.6792, 0.2034, 0.6952], ["Sc", 0.0642, 0.9214, 0.7969], ["O", 0.7894, 0.9457, 0.8707], ["Sc", 0.7288, 0.3993, 0.7172], ["B", 0.7558, 0.9649, 0.7294], ["O", 0.1828, 0.9374, 0.7576], ["O", 0.672, 0.1342, 0.9192], ["O", 0.534, 0.0186, 0.9636], ["O", 0.8131, 0.1811, 0.6529], ["O", 0.6116, 0.729, 0.8956], ["O", 0.074, 0.1036, 0.8157], ["Sc", 0.6824, 0.4536, 0.8782], ["O", 0.8696, 0.8252, 0.823], ["B", 0.0049, 0.854, 0.6618], ["Sc", 0.2745, 0.1943, 0.8344], ["O", 0.6847, 0.3161, 0.6509], ["O", 0.0499, 0.1073, 0.7203], ["O", 0.8671, 0.2263, 0.8224], ["O", 0.4531, 0.6082, 0.8159], ["O", 0.458, 0.8825, 0.7989], ["B", 0.5629, 0.1816, 0.7681], ["Sc", 0.5449, 0.7565, 0.7821], ["O", 0.2806, 0.4089, 0.835], ["O", 0.3448, 0.8787, 0.8638], ["Sc", 0.2743, 0.8235, 0.8224], ["B", 0.4427, 0.4773, 0.8316], ["Sc", 0.6774, 0.4819, 0.7944], ["O", 0.2235, 0.6053, 0.823], ["O", 0.0593, 0.7291, 0.8083], ["O", 0.8183, 0.6117, 0.7319], ["B", 0.4893, 0.7569, 0.6657], ["O", 0.175, 0.3345, 0.6509], ["O", 0.6479, 0.3519, 0.9629], ["B", 0.3149, 0.0146, 0.7445], ["O", 0.9901, 0.8476, 0.9227], ["O", 0.6226, 0.8169, 0.6524], ["B", 0.0929, 0.5463, 0.6798], ["Sc", 0.8585, 0.2927, 0.7732], ["O", 0.7999, 0.1673, 0.9627], ["O", 0.4461, 0.8688, 0.9076], ["O", 0.5751, 0.4154, 0.917], ["O", 0.1606, 0.8264, 0.9644], ["O", 0.2546, 0.0092, 0.8209], ["O", 0.1357, 0.8503, 0.6521], ["B", 0.7267, 0.2272, 0.6662], ["O", 0.4224, 0.1175, 0.7625], ["O", 0.3334, 0.6662, 0.9635], ["O", 0.6558, 0.8282, 0.9625], ["O", 0.7001, 0.9478, 0.801], ["Sc", 0.5411, 0.07, 0.8811], ["O", 0.9044, 0.3934, 0.7338], ["B", 0.9344, 0.8436, 0.9501], ["O", 0.4789, 0.3871, 0.815], ["Sc", 0.488, 0.7438, 0.9345], ["Sc", 0.0061, 0.6566, 0.9305], ["O", 0.4865, 0.2406, 0.8659], ["O", 0.5129, 0.487, 0.6535], ["O", 0.0967, 0.6442, 0.7624], ["Sc", 0.8717, 0.3248, 0.9127], ["O", 0.1872, 0.7733, 0.9066], ["O", 0.344, 0.1728, 0.6523], ["O", 0.3896, 0.6705, 0.7458], ["B", 0.8191, 0.7099, 0.8417], ["O", 0.3134, 0.1458, 0.9629], ["Sc", 0.2136, 0.3454, 0.9172], ["O", 0.8008, 0.7236, 0.8723], ["O", 0.4724, 0.7573, 0.6959], ["O", 0.0658, 0.2997, 0.7537], ["O", 0.5174, 0.4854, 0.963], ["O", 0.8568, 0.7045, 0.9632], ["O", 0.1733, 0.3272, 0.9609], ["O", 0.0952, 0.6354, 0.7017], ["O", 0.8126, 0.9165, 0.7082], ["O", 0.5332, 0.3554, 0.6966], ["B", 0.9942, 0.1723, 0.7388], ["O", 0.6393, 0.1247, 0.7817], ["B", 0.4859, 0.7626, 0.7255], ["Sc", 0.45, 0.1214, 0.6815], ["O", 0.8745, 0.7148, 0.6533], ["B", 0.2274, 0.4002, 0.6772], ["B", 0.5789, 0.4154, 0.9472], ["O", 0.754, 0.2646, 0.8676], ["B", 0.742, 0.8109, 0.8798], ["O", 0.0135, 0.8856, 0.6959], ["B", 0.015, 0.6163, 0.7885], ["B", 0.4617, 0.4084, 0.68], ["B", 0.9611, 0.9733, 0.7069], ["B", 0.3171, 0.8288, 0.8931], ["O", 0.4939, 0.0081, 0.6515], ["O", 0.3589, 0.6806, 0.6506], ["O", 0.8889, 0.4858, 0.7919], ["Sc", 0.0551, 0.7716, 0.7288], ["O", 0.3338, 0.9902, 0.7157], ["O", 0.0436, 0.3301, 0.9015], ["Sc", 0.8725, 0.0273, 0.8299], ["O", 0.5149, 0.5232, 0.8624], ["O", 0.6513, 0.327, 0.761], ["O", 0.3832, 0.5469, 0.9054], ["Sc", 0.1298, 0.5096, 0.7362], ["B", 0.3802, 0.19, 0.8879], ["B", 0.5994, 0.002, 0.8046], ["O", 0.3389, 0.4039, 0.6924], ["O", 0.615, 0.8773, 0.7392], ["B", 0.7988, 0.696, 0.7529], ["O", 0.6185, 0.0756, 0.8347], ["O", 0.9978, 0.9785, 0.6505], ["B", 0.2994, 0.5413, 0.8242], ["O", 0.7643, 0.567, 0.8344], ["O", 0.862, 0.5043, 0.9027], ["O", 0.2639, 0.2122, 0.8861], ["O", 0.6725, 0.6424, 0.7701], ["O", 0.8424, 0.0954, 0.7439], ["B", 0.7558, 0.2004, 0.841], ["Sc", 0.2145, 0.984, 0.9344], ["B", 0.4972, 0.5919, 0.8868], ["O", 0.987, 0.5012, 0.96], ["O", 0.022, 0.5138, 0.6534], ["O", 0.1561, 0.4647, 0.6913], ["B", 0.6635, 0.1026, 0.9489]]}, "structure_after_r2scan": {"lattice_angstrom": [[9.228, 5.328, 0.0], [-9.228, 5.328, 0.0], [0.0, 0.0, 44.524]], "sites_fractional": [["Si", 0.0048, 0.5024, 0.6161], ["Si", 0.1627, 0.8374, 0.616], ["Si", 0.9995, 0.998, 0.6149], ["Si", 0.1679, 0.3321, 0.6143], ["Si", 0.3379, 0.6695, 0.6144], ["Si", 0.3335, 0.1662, 0.616], ["Si", 0.5035, 0.4961, 0.6168], ["Si", 0.6596, 0.8304, 0.6163], ["Si", 0.497, 1.0, 0.6151], ["Si", 0.6693, 0.3302, 0.6142], ["Si", 0.8401, 0.6747, 0.6169], ["Si", 0.8299, 0.1679, 0.6154], ["C", 0.169, 0.6696, 0.6027], ["C", 0.3311, 0.9995, 0.6013], ["C", 0.1663, 0.1661, 0.6013], ["C", 0.3365, 0.5, 0.602], ["C", 0.4999, 0.8352, 0.6003], ["C", 0.5024, 0.3324, 0.6016], ["C", 0.6675, 0.6664, 0.6032], ["C", 0.8304, 0.9996, 0.6033], ["C", 0.6656, 0.1647, 0.5999], ["C", 0.8364, 0.5027, 0.6032], ["C", 0.9996, 0.8344, 0.5994], ["C", 0.0003, 0.3337, 0.602], ["Si", 0.1671, 0.6676, 0.5594], ["Si", 0.3325, 0.9997, 0.5592], ["Si", 0.1667, 0.166, 0.559], ["Si", 0.3344, 0.4999, 0.5592], ["Si", 0.5001, 0.834, 0.5586], ["Si", 0.5003, 0.333, 0.5591], ["Si", 0.667, 0.6665, 0.5598], ["Si", 0.8322, 0.9996, 0.5596], ["Si", 0.6661, 0.1658, 0.5584], ["Si", 0.8341, 0.501, 0.5596], ["Si", 1.0, 0.8334, 0.5584], ["Si", 0.9996, 0.3332, 0.5591], ["C", 0.1667, 0.5, 0.5449], ["C", 0.3333, 0.8333, 0.5449], ["C", 0.1667, 1.0, 0.5449], ["C", 0.3333, 0.3333, 0.5449], ["C", 0.5, 0.6667, 0.5449], ["C", 0.5, 0.1667, 0.5449], ["C", 0.6667, 0.5, 0.5449], ["C", 0.8333, 0.8333, 0.5449], ["C", 0.6667, 1.0, 0.5449], ["C", 0.8333, 0.3333, 0.5449], ["C", 0.0, 0.6667, 0.5449], ["C", 0.0, 0.1667, 0.5449], ["Si", 0.1667, 0.5, 0.5024], ["Si", 0.3333, 0.8333, 0.5024], ["Si", 0.1667, 1.0, 0.5024], ["Si", 0.3333, 0.3333, 0.5024], ["Si", 0.5, 0.6667, 0.5024], ["Si", 0.5, 0.1667, 0.5024], ["Si", 0.6667, 0.5, 0.5024], ["Si", 0.8333, 0.8333, 0.5024], ["Si", 0.6667, 1.0, 0.5024], ["Si", 0.8333, 0.3333, 0.5024], ["Si", 0.0, 0.6667, 0.5024], ["Si", 0.0, 0.1667, 0.5024], ["C", 0.1667, 0.6667, 0.4882], ["C", 0.3333, 0.0, 0.4882], ["C", 0.1667, 0.1667, 0.4882], ["C", 0.3333, 0.5, 0.4882], ["C", 0.5, 0.8333, 0.4882], ["C", 0.5, 0.3333, 0.4882], ["C", 0.6667, 0.6667, 0.4882], ["C", 0.8333, 0.0, 0.4882], ["C", 0.6667, 0.1667, 0.4882], ["C", 0.8333, 0.5, 0.4882], ["C", 0.0, 0.8333, 0.4882], ["C", 0.0, 0.3333, 0.4882], ["Si", 0.1667, 0.6667, 0.4458], ["Si", 0.3333, 0.0, 0.4458], ["Si", 0.1667, 0.1667, 0.4458], ["Si", 0.3333, 0.5, 0.4458], ["Si", 0.5, 0.8333, 0.4458], ["Si", 0.5, 0.3333, 0.4458], ["Si", 0.6667, 0.6667, 0.4458], ["Si", 0.8333, 0.0, 0.4458], ["Si", 0.6667, 0.1667, 0.4458], ["Si", 0.8333, 0.5, 0.4458], ["Si", 0.0, 0.8333, 0.4458], ["Si", 0.0, 0.3333, 0.4458], ["C", 1.0, 0.5, 0.4318], ["C", 0.1667, 0.8333, 0.4318], ["C", 0.0, 0.0, 0.4318], ["C", 0.1667, 0.3333, 0.4318], ["C", 0.3333, 0.6667, 0.4318], ["C", 0.3333, 0.1667, 0.4318], ["C", 0.5, 0.5, 0.4318], ["C", 0.6667, 0.8333, 0.4318], ["C", 0.5, 1.0, 0.4318], ["C", 0.6667, 0.3333, 0.4318], ["C", 0.8333, 0.6667, 0.4318], ["C", 0.8333, 0.1667, 0.4318], ["Si", 1.0, 0.5, 0.3893], ["Si", 0.1667, 0.8333, 0.3893], ["Si", 0.0, 0.0, 0.3893], ["Si", 0.1667, 0.3333, 0.3893], ["Si", 0.3333, 0.6667, 0.3893], ["Si", 0.3333, 0.1667, 0.3893], ["Si", 0.5, 0.5, 0.3893], ["Si", 0.6667, 0.8333, 0.3893], ["Si", 0.5, 1.0, 0.3893], ["Si", 0.6667, 0.3333, 0.3893], ["Si", 0.8333, 0.6667, 0.3893], ["Si", 0.8333, 0.1667, 0.3893], ["C", 0.1667, 0.6667, 0.3751], ["C", 0.3333, 0.0, 0.3751], ["C", 0.1667, 0.1667, 0.3751], ["C", 0.3333, 0.5, 0.3751], ["C", 0.5, 0.8333, 0.3751], ["C", 0.5, 0.3333, 0.3751], ["C", 0.6667, 0.6667, 0.3751], ["C", 0.8333, 0.0, 0.3751], ["C", 0.6667, 0.1667, 0.3751], ["C", 0.8333, 0.5, 0.3751], ["C", 0.0, 0.8333, 0.3751], ["C", 0.0, 0.3333, 0.3751], ["H", 0.1667, 0.6667, 0.3511], ["H", 0.3333, 0.0, 0.3511], ["H", 0.1667, 0.1667, 0.3511], ["H", 0.3333, 0.5, 0.3511], ["H", 0.5, 0.8333, 0.3511], ["H", 0.5, 0.3333, 0.3511], ["H", 0.6667, 0.6667, 0.3511], ["H", 0.8333, 0.0, 0.3511], ["H", 0.6667, 0.1667, 0.3511], ["H", 0.8333, 0.5, 0.3511], ["H", 0.0, 0.8333, 0.3511], ["H", 0.0, 0.3333, 0.3511], ["Si", 0.9988, 0.4986, 0.9984], ["Si", 0.1691, 0.8322, 0.0004], ["Si", 0.9982, 0.9966, 0.0015], ["Si", 0.1661, 0.3305, 0.9984], ["Si", 0.333, 0.6643, 0.9992], ["Si", 0.3319, 0.1659, 0.001], ["Si", 0.5023, 0.4964, 0.9997], ["Si", 0.6629, 0.8309, 0.9988], ["Si", 0.5032, 0.0014, 0.0007], ["Si", 0.663, 0.3371, 0.0005], ["Si", 0.836, 0.6716, 0.0012], ["Si", 0.8281, 0.1665, 0.0005], ["C", 0.1655, 0.6636, 0.0134], ["C", 0.3352, 0.9992, 0.014], ["C", 0.1637, 0.1644, 0.0142], ["C", 0.3344, 0.4976, 0.0129], ["C", 0.499, 0.8328, 0.014], ["C", 0.4978, 0.3319, 0.0152], ["C", 0.6665, 0.6665, 0.0137], ["C", 0.8309, 0.9995, 0.013], ["C", 0.6658, 0.1706, 0.0146], ["C", 0.8336, 0.5019, 0.0132], ["C", 0.0025, 0.8337, 0.0154], ["C", 0.9984, 0.332, 0.0127], ["Si", 0.1663, 0.6658, 0.0561], ["Si", 0.3338, 0.9995, 0.0565], ["Si", 0.1659, 0.1664, 0.0565], ["Si", 0.3337, 0.4993, 0.0558], ["Si", 0.4996, 0.8329, 0.0563], ["Si", 0.4995, 0.3331, 0.0569], ["Si", 0.6662, 0.6665, 0.0563], ["Si", 0.8327, 0.9999, 0.0562], ["Si", 0.6663, 0.1677, 0.0568], ["Si", 0.8336, 0.5004, 0.0562], ["Si", 0.0007, 0.8333, 0.0571], ["Si", 0.9998, 0.3332, 0.0559], ["C", 0.1667, 0.5, 0.0706], ["C", 0.3333, 0.8333, 0.0706], ["C", 0.1667, 1.0, 0.0706], ["C", 0.3333, 0.3333, 0.0706], ["C", 0.5, 0.6667, 0.0706], ["C", 0.5, 0.1667, 0.0706], ["C", 0.6667, 0.5, 0.0706], ["C", 0.8333, 0.8333, 0.0706], ["C", 0.6667, 1.0, 0.0706], ["C", 0.8333, 0.3333, 0.0706], ["C", 0.0, 0.6667, 0.0706], ["C", 0.0, 0.1667, 0.0706], ["Si", 0.1667, 0.5, 0.1131], ["Si", 0.3333, 0.8333, 0.1131], ["Si", 0.1667, 1.0, 0.1131], ["Si", 0.3333, 0.3333, 0.1131], ["Si", 0.5, 0.6667, 0.1131], ["Si", 0.5, 0.1667, 0.1131], ["Si", 0.6667, 0.5, 0.1131], ["Si", 0.8333, 0.8333, 0.1131], ["Si", 0.6667, 1.0, 0.1131], ["Si", 0.8333, 0.3333, 0.1131], ["Si", 0.0, 0.6667, 0.1131], ["Si", 0.0, 0.1667, 0.1131], ["C", 0.1667, 0.6667, 0.1273], ["C", 0.3333, 0.0, 0.1273], ["C", 0.1667, 0.1667, 0.1273], ["C", 0.3333, 0.5, 0.1273], ["C", 0.5, 0.8333, 0.1273], ["C", 0.5, 0.3333, 0.1273], ["C", 0.6667, 0.6667, 0.1273], ["C", 0.8333, 0.0, 0.1273], ["C", 0.6667, 0.1667, 0.1273], ["C", 0.8333, 0.5, 0.1273], ["C", 0.0, 0.8333, 0.1273], ["C", 0.0, 0.3333, 0.1273], ["Si", 0.1667, 0.6667, 0.1697], ["Si", 0.3333, 0.0, 0.1697], ["Si", 0.1667, 0.1667, 0.1697], ["Si", 0.3333, 0.5, 0.1697], ["Si", 0.5, 0.8333, 0.1697], ["Si", 0.5, 0.3333, 0.1697], ["Si", 0.6667, 0.6667, 0.1697], ["Si", 0.8333, 0.0, 0.1697], ["Si", 0.6667, 0.1667, 0.1697], ["Si", 0.8333, 0.5, 0.1697], ["Si", 0.0, 0.8333, 0.1697], ["Si", 0.0, 0.3333, 0.1697], ["C", 1.0, 0.5, 0.1837], ["C", 0.1667, 0.8333, 0.1837], ["C", 0.0, 0.0, 0.1837], ["C", 0.1667, 0.3333, 0.1837], ["C", 0.3333, 0.6667, 0.1837], ["C", 0.3333, 0.1667, 0.1837], ["C", 0.5, 0.5, 0.1837], ["C", 0.6667, 0.8333, 0.1837], ["C", 0.5, 1.0, 0.1837], ["C", 0.6667, 0.3333, 0.1837], ["C", 0.8333, 0.6667, 0.1837], ["C", 0.8333, 0.1667, 0.1837], ["Si", 1.0, 0.5, 0.2262], ["Si", 0.1667, 0.8333, 0.2262], ["Si", 0.0, 0.0, 0.2262], ["Si", 0.1667, 0.3333, 0.2262], ["Si", 0.3333, 0.6667, 0.2262], ["Si", 0.3333, 0.1667, 0.2262], ["Si", 0.5, 0.5, 0.2262], ["Si", 0.6667, 0.8333, 0.2262], ["Si", 0.5, 1.0, 0.2262], ["Si", 0.6667, 0.3333, 0.2262], ["Si", 0.8333, 0.6667, 0.2262], ["Si", 0.8333, 0.1667, 0.2262], ["C", 0.1667, 0.6667, 0.2404], ["C", 0.3333, 0.0, 0.2404], ["C", 0.1667, 0.1667, 0.2404], ["C", 0.3333, 0.5, 0.2404], ["C", 0.5, 0.8333, 0.2404], ["C", 0.5, 0.3333, 0.2404], ["C", 0.6667, 0.6667, 0.2404], ["C", 0.8333, 0.0, 0.2404], ["C", 0.6667, 0.1667, 0.2404], ["C", 0.8333, 0.5, 0.2404], ["C", 0.0, 0.8333, 0.2404], ["C", 0.0, 0.3333, 0.2404], ["H", 0.1667, 0.6667, 0.2644], ["H", 0.3333, 0.0, 0.2644], ["H", 0.1667, 0.1667, 0.2644], ["H", 0.3333, 0.5, 0.2644], ["H", 0.5, 0.8333, 0.2644], ["H", 0.5, 0.3333, 0.2644], ["H", 0.6667, 0.6667, 0.2644], ["H", 0.8333, 0.0, 0.2644], ["H", 0.6667, 0.1667, 0.2644], ["H", 0.8333, 0.5, 0.2644], ["H", 0.0, 0.8333, 0.2644], ["H", 0.0, 0.3333, 0.2644], ["O", 0.365, 0.0592, 0.909], ["O", 0.9922, 0.9688, 0.9639], ["O", 0.9083, 0.8088, 0.7585], ["O", 0.6804, 0.1979, 0.6951], ["Sc", 0.0568, 0.9032, 0.7957], ["O", 0.7998, 0.9267, 0.8731], ["Sc", 0.7182, 0.3778, 0.7192], ["B", 0.756, 0.9502, 0.7311], ["O", 0.1742, 0.9229, 0.755], ["O", 0.6702, 0.1388, 0.9191], ["O", 0.5304, 0.016, 0.9635], ["O", 0.814, 0.1795, 0.6525], ["O", 0.626, 0.7081, 0.8985], ["O", 0.0709, 0.0885, 0.8143], ["Sc", 0.7175, 0.4582, 0.8803], ["O", 0.8717, 0.8138, 0.824], ["B", 0.0038, 0.8479, 0.6614], ["Sc", 0.2832, 0.1782, 0.8276], ["O", 0.678, 0.3074, 0.651], ["O", 0.0488, 0.0975, 0.7205], ["O", 0.8559, 0.2121, 0.8259], ["O", 0.4588, 0.5931, 0.8196], ["O", 0.4564, 0.8613, 0.8009], ["B", 0.5568, 0.1563, 0.7704], ["Sc", 0.5415, 0.737, 0.7842], ["O", 0.2884, 0.3949, 0.8393], ["O", 0.332, 0.864, 0.8643], ["Sc", 0.2672, 0.8019, 0.8227], ["B", 0.4511, 0.4628, 0.8357], ["Sc", 0.6787, 0.4623, 0.7957], ["O", 0.2251, 0.5837, 0.8225], ["O", 0.0526, 0.7093, 0.8083], ["O", 0.8076, 0.5901, 0.734], ["B", 0.4894, 0.752, 0.6665], ["O", 0.1718, 0.329, 0.6509], ["O", 0.654, 0.352, 0.9632], ["B", 0.313, 0.0014, 0.7444], ["O", 0.9933, 0.8363, 0.9226], ["O", 0.6218, 0.813, 0.6529], ["B", 0.0852, 0.5345, 0.6799], ["Sc", 0.8585, 0.2703, 0.7757], ["O", 0.7955, 0.164, 0.9631], ["O", 0.4584, 0.8567, 0.9046], ["O", 0.5879, 0.4158, 0.9167], ["O", 0.1677, 0.8349, 0.9636], ["O", 0.2499, 0.9859, 0.8169], ["O", 0.1352, 0.8458, 0.6522], ["B", 0.7256, 0.2219, 0.6657], ["O", 0.4151, 0.0791, 0.7663], ["O", 0.3371, 0.6625, 0.963], ["O", 0.6564, 0.8262, 0.9624], ["O", 0.6988, 0.9286, 0.8038], ["Sc", 0.5221, 0.0575, 0.8824], ["O", 0.8961, 0.3711, 0.7362], ["B", 0.9356, 0.8331, 0.9498], ["O", 0.4836, 0.3732, 0.8166], ["Sc", 0.4921, 0.731, 0.9341], ["Sc", 0.0349, 0.6626, 0.931], ["O", 0.397, 0.1852, 0.8649], ["O", 0.5138, 0.4846, 0.6536], ["O", 0.0898, 0.6271, 0.7625], ["Sc", 0.8833, 0.3299, 0.9267], ["O", 0.1971, 0.7046, 0.905], ["O", 0.3419, 0.1722, 0.6522], ["O", 0.3919, 0.6551, 0.7471], ["B", 0.8266, 0.6976, 0.842], ["O", 0.3273, 0.1647, 0.965], ["Sc", 0.2059, 0.3441, 0.9195], ["O", 0.8152, 0.7078, 0.8732], ["O", 0.4757, 0.7486, 0.6971], ["O", 0.066, 0.2853, 0.7553], ["O", 0.5231, 0.4856, 0.9626], ["O", 0.856, 0.6992, 0.9637], ["O", 0.1625, 0.3214, 0.9624], ["O", 0.0794, 0.6171, 0.7025], ["O", 0.8111, 0.9085, 0.7084], ["O", 0.5337, 0.3528, 0.6968], ["B", 0.9945, 0.158, 0.7402], ["O", 0.6392, 0.108, 0.7848], ["B", 0.4872, 0.7482, 0.7267], ["Sc", 0.4503, 0.1203, 0.68], ["O", 0.8738, 0.7105, 0.653], ["B", 0.2254, 0.3939, 0.677], ["B", 0.5864, 0.4157, 0.9469], ["O", 0.7098, 0.2673, 0.8624], ["B", 0.7544, 0.7925, 0.882], ["O", 0.0098, 0.875, 0.6962], ["B", 0.0097, 0.5964, 0.7887], ["B", 0.4618, 0.4051, 0.6799], ["B", 0.9593, 0.9644, 0.7067], ["B", 0.3211, 0.7988, 0.8918], ["O", 0.4949, 0.0045, 0.6514], ["O", 0.3586, 0.6782, 0.6515], ["O", 0.8862, 0.4637, 0.7926], ["Sc", 0.0389, 0.7521, 0.7286], ["O", 0.3472, 0.9989, 0.7157], ["O", 0.0276, 0.3169, 0.9056], ["Sc", 0.8732, 0.0147, 0.8324], ["O", 0.5283, 0.5056, 0.8641], ["O", 0.6352, 0.3012, 0.7623], ["O", 0.3889, 0.5335, 0.9053], ["Sc", 0.1175, 0.4898, 0.7364], ["B", 0.331, 0.1471, 0.8919], ["B", 0.5966, 0.9798, 0.8075], ["O", 0.3376, 0.3987, 0.6922], ["O", 0.6166, 0.8609, 0.7413], ["B", 0.789, 0.6769, 0.7545], ["O", 0.6095, 0.0495, 0.8374], ["O", 0.9976, 0.9745, 0.651], ["B", 0.305, 0.5246, 0.8269], ["O", 0.7739, 0.5565, 0.8342], ["O", 0.8784, 0.4982, 0.9065], ["O", 0.2261, 0.1722, 0.9034], ["O", 0.6674, 0.6232, 0.7728], ["O", 0.8439, 0.0773, 0.7468], ["B", 0.7361, 0.1887, 0.8416], ["Sc", 0.202, 0.0146, 0.938], ["B", 0.5096, 0.5716, 0.8892], ["O", 0.9907, 0.495, 0.9613], ["O", 0.0192, 0.5069, 0.6532], ["O", 0.1526, 0.4569, 0.6915], ["B", 0.6571, 0.0995, 0.9485]]}, "definitions": "The barrier for holes is the channel's valence edge less the insulator's, and that for electrons is the insulator's conduction edge less the channel's. By our own rule, the glass's valence edge passes over one filled level for every 20 anions, which in oxides usually puts it 0.2 to 0.7 eV under the highest, and with nitrogen can put it further. Its conduction edge passes over up to as many empty levels that are spread over fewer than ten atoms.", "run_times": ["r²SCAN and HSE06 on the channel's crystal (8 atoms): 8 s on 16 vCPUs (Intel Xeon).", "melt, quench and vibrations of the glass with PET-MAD, 6 runs (120 atoms): 2,357 to 3,299 s each on 4 vCPUs (AMD EPYC).", "r²SCAN relaxation of the glass in the DFT code, 6 runs (120 atoms): 150 to 556 s each on 16 vCPUs (AMD EPYC).", "levels of the glass in the DFT code, once with HSE06 and twice with dielectric-dependent PBE0, 6 runs (120 atoms): 279 to 596 s each on 16 vCPUs (AMD EPYC, Intel Xeon).", "melt and quench of the insulator on the channel with PET-MAD, 10 runs (290 atoms): 1,171 to 2,320 s each on 16 vCPUs (AMD EPYC, Intel Xeon).", "r²SCAN relaxation of the stack in the DFT code, 10 runs (386 atoms): 237 to 563 s each on 16 vCPUs (AMD EPYC, Intel Xeon)."]}